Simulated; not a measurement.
{"formula": "KSi2P3", "space_group": "C2/c", "property": "relaxed structure and ground state", "method": {"name": "PBE+D3", "program": "dft", "in_general": "The crystal is relaxed with density functional theory in a plane-wave PAW code, using PBE+D3, with spin. That is PBE, a GGA functional, with the D3(BJ) correction for dispersion forces. DFT starts from a learned potential's guess (PET-MAD or PET-OMat) where that lies near the starting structure, and from the starting structure too where the guess goes far. A few collinear magnetic orders are tried wherever a moment survives, and the relaxation keeps the starting symmetry unless such an order lowers it. All this is at 0 K, for perfectly ordered crystals, without zero-point energy, spin–orbit coupling or a Hubbard U."}, "values": {"volume_Å3_per_atom": 21.99, "density_g_per_cm3": 2.37, "formation_energy_eV_per_atom": -0.382, "band_gap_eV": 1.0, "least_direct_gap_eV": 1.09, "magnetic_order": "none"}, "structure": {"cell": {"a": 10.076, "b": 10.075, "c": 20.944, "beta": 96.91}, "sites": [["K", "8f", 0.0792, 0.1877, 0.0676], ["K", "8f", 0.1704, 0.4373, 0.4323], ["Si", "4e", 0, 0.0613, 0.25], ["Si", "4e", 0, 0.5636, 0.25], ["Si", "8f", 0.031, 0.1875, 0.8741], ["Si", "8f", 0.219, 0.4376, 0.626], ["Si", "8f", 0.2488, 0.1875, 0.75], ["P", "8f", 0.0781, 0.3126, 0.562], ["P", "8f", 0.0993, 0.4284, 0.1835], ["P", "8f", 0.1175, 0.0532, 0.6831], ["P", "8f", 0.1325, 0.1966, 0.3165], ["P", "8f", 0.151, 0.3218, 0.8169], ["P", "8f", 0.1721, 0.0625, 0.938]], "relaxed_in": "PBE+D3", "starting_structure": "a measured one from the Crystallography Open Database", "before_relaxation": {"space_group": "C2/c", "cell": {"a": 10.133, "b": 10.138, "c": 21.118, "beta": 96.88}, "sites": [["K", "8f", 0.079, 0.1879, 0.067], ["K", "8f", 0.1706, 0.4373, 0.433], ["Si", "4e", 0, 0.061, 0.25], ["Si", "4e", 0, 0.564, 0.25], ["Si", "8f", 0.031, 0.1875, 0.8736], ["Si", "8f", 0.2192, 0.4375, 0.6266], ["Si", "8f", 0.2484, 0.1877, 0.75], ["P", "8f", 0.0787, 0.3125, 0.5639], ["P", "8f", 0.1013, 0.4301, 0.1847], ["P", "8f", 0.1156, 0.0556, 0.6838], ["P", "8f", 0.134, 0.1953, 0.3153], ["P", "8f", 0.1488, 0.3195, 0.8164], ["P", "8f", 0.1718, 0.0623, 0.9361]]}}, "measured": ["Measured at an unlisted temperature: a = 10.133 Å, b = 10.138 Å, c = 21.118 Å and β = 96.88° (Feng et al., Journal of Solid State Chemistry, 2013; COD 1562574). The relaxed volume is 2.0% smaller. In the measured cell, the relaxed fractional coordinates put every atom within 0.04 Å of its measured place."], "notes_on_the_results": {"notes": ["Relaxed KSi₂P₃: space group C2/c, 48 atoms in the primitive cell, 21.99 Å³ per atom, 2.37 g/cm³", "Neighbours: K1 and K2 have 8 P at 3.23 to 3.56 Å and 2 K at 3.56 to 3.57 Å. Si1, Si2, Si3, Si4 and Si5 have 4 P at 2.22 to 2.27 Å [SiP₄ tetrahedron, angles 104 to 119°]. P1 and P6 have 2 Si at 2.22 Å (107° apart) and 4 K at 3.23 to 3.56 Å. P2, P3, P4 and P5 have 3 Si at 2.25 to 2.27 Å and 2 K at 3.41 to 3.42 Å. The shortest Si–Si distance is 3.55 Å.", "Formation energy: −0.382 eV per atom, from bcc K (space group Im-3m), Si (space group Fd-3m) and black P (space group Cmce; measured enthalpies usually start from red P or else from white P, which lies higher).", "Magnetism: no moments survive from a start with parallel spins.", "Band gap (PBE+D3): 1.00 eV, indirect, from a point near k = (0.23, 0.25, −0.48) to Γ. At their nearest, the two edges' k-points lie 0.25 Å⁻¹ apart. The least direct gap is 1.09 eV, at Γ. Here k is in the reciprocal axes of the conventional cell."]}, "run_times": {"this_calculation": ["The learned potential PET-MAD, first guess at the structure, which DFT may not use (48 atoms): 13 s on 4 vCPUs (AMD EPYC).", "PBE+D3 single point, 2 runs (48 atoms): 12 s (48 k-points) and 15 s (15 k-points, spin-polarised) on 16 vCPUs (AMD EPYC).", "PBE+D3 relaxation (48 atoms, 18 k-points, 8 steps): 18 s on 16 vCPUs (AMD EPYC).", "PBE+D3 single point with band energies, 3 runs (48 atoms, 15 k-points): from 13 s (bands at 10 k-points) to 37 s (bands at 26 k-points) on 16 vCPUs, summing to 73 s.", "s-dftd3, D3 dispersion energies at several volumes (48 atoms): 1 s on 4 vCPUs (Intel Xeon).", "Together these used 32 vCPU-minutes."]}}